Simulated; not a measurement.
{"formula": "MgHfMoO6", "space_group": "P4_2nm", "property": "refractive index and optical absorption", "method": {"name": "r²SCAN by independent particles, moved to HSE06's gap, without excitons, local fields, phonons or spin–orbit coupling", "program": "dft", "known_error": "In our tests on 54 crystals with direct gaps over 1.2 eV, it missed the refractive index measured below the gap by 3% on average, while Abbe numbers were about a quarter too high, and absorption near the edge was often only half the measured."}, "notes": ["The onsets share the error of HSE06's gap. In our tests on 25 oxides of early transition metals to which it gave 2 to 4 eV, HSE06 missed the measured gap, mostly an edge of absorption, by 0.4 eV on average, and was usually too wide.", "The remaining notes are on the crystal's structure and ground state.", "The gap in r²SCAN is typically 20 to 30% too narrow, by our tests."], "values": {"refractive_index_at_long_wavelengths": 2.31, "electronic_permittivity": 5.35, "refractive_index_at_589_nm": 2.44, "refractive_index_at_589_nm_by_polarisation": {"across c": 2.42, "along c": 2.49}, "birefringence_at_long_wavelengths": 0.075, "birefringence_at_589_nm": 0.068, "abbe_number": 13, "onset_of_direct_absorption_at_1_per_μm_eV": 3.48, "onset_above_band_gap_eV": 0.4, "onset_of_direct_absorption_at_10_per_μm_eV": 3.64, "direct_absorption_at_589_nm_per_μm": 0, "efficiency_of_an_ideal_solar_cell_0.5_μm_thick_by_direct_absorption_percent": 1.6}, "structure": {"cell": {"a": 4.736, "c": 9.207}, "sites": [["Mg", "2a", 0, 0, 0], ["Hf", "2a", 0, 0, 0.3319], ["Mo", "2a", 0, 0, 0.6672], ["O", "4c", 0.1904, 0.1904, 0.5139], ["O", "4c", 0.1921, 0.1921, 0.8217], ["O", "4c", 0.2119, 0.2119, 0.1702]], "relaxed_in": "r²SCAN", "starting_structure": "a calculated one from the Alexandria database"}, "ground_state": {"method": "r²SCAN", "program": "dft", "energy_above_hull_meV_per_atom": 98, "magnetic_order": "none"}, "notes_on_the_results": {"notes": ["Every transition is moved up by 0.93 eV, which makes the least direct gap 3.08 eV, as in HSE06. That is also its band gap.", "The transition across r²SCAN's least direct gap, at Γ, is forbidden or nearly so: its Kane energy 2|p|²/m is under 0.01 eV. The first transition at that point whose mean Kane energy is 1 eV or more lies 0.86 eV higher.", "Direct absorption that is under 1 per μm, but can still matter in a thick piece, begins at the least direct gap of 3.08 eV.", "Some polarisation reaches 1 per μm at 3.44 eV, and at 3.52 eV all of them do, a spread of 0.08 eV. By axis, it is first reached at 3.44 eV across c and 3.52 eV along c.", "Up to 10 eV, the mean ε₂, smoothed by 0.1 eV, has a peak of 11 at 4.8 eV.", "Sunlight (AM1.5G) offers 1.5 mA/cm² above the band gap of 3.08 eV, of which a film 500 nm thick on a mirror, with no reflection at its front, absorbs 0.6. With only the radiative loss of a perfect absorber with that gap, a film's efficiency would be 1.6%."]}, "run_times": {"this_property": ["HSE06 single point with band energies (18 atoms, 75 k-points, bands at 6 k-points): 34 s on 16 vCPUs (AMD EPYC).", "r²SCAN single point with independent-particle optics (18 atoms, 72 k-points, 154 bands, k·p interpolation between the k-points): 64 s on 4 vCPUs (AMD EPYC).", "r²SCAN single point with independent-particle optics (18 atoms, 72 k-points, 1 k-point for the optics, 45 empty bands): 23 s on 4 vCPUs (AMD EPYC).", "Together these used 15 vCPU-minutes."]}}